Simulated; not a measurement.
{"fragment": "Ti(CH3C(CH2)CH3)Cl3", "formula": "TiC4H8Cl3", "face": "γ-TiAl(110)", "about": "Part of a network of reactions for the thermal atomic layer deposition of TiAl on itself. The slab was cut from the crystal at rev-vdW-DF2's lattice (a = 2.808, c = 4.064 Å), and is 8.4 Å thick, with its lowest 57% of atoms held and Al outermost. Its indices are those of the usual four-atom cell, whose a is √2 times that one. In rev-vdW-DF2 it had the lowest surface energy, by only 1 to 3%, of 8 endings of 5 low-index faces that aren't polar, each in its smallest cell, at chemical potentials midway between those of the film's equilibria with its two neighbouring solids. In rev-vdW-DF2's tests of this slab with Cl, CO and an adatom, a finer k-mesh than the energies' moved an energy of adsorption by up to 0.02 eV (1.3%), a wider cell (where the site was the same) by 0.02 eV (1.4%), and more held layers by 0.09 eV (6.0%), where the percentages are of those energies' mean size. The film is taken to be this form of the crystal, though it may grow in another, or be amorphous. The clean slab has no moment in rev-vdW-DF2, but r²SCAN+rVV10 has a magnetic state that is 5 meV an atom lower, which isn't used.", "method": "Plane-wave PAW DFT. rev-vdW-DF2 made the structures and vibrations, from starts that learned potentials proposed, and r²SCAN+rVV10, optB88-vdW and RPBE are single points on those structures. optB88-vdW is close kin to rev-vdW-DF2, so their agreement shows little, and RPBE has no dispersion, so it binds large fragments too weakly. A star marks what is adsorbed. Each fragment is alone in its cell on a clean face, where a film that grows is crowded and rough. Energies are electronic, with no zero-point energy unless they say so. The slab is Al48Ti36, with its lowest 48 atoms held, in a cell of 1.37 nm² by 27.5 Å, with a dipole correction. Its k-mesh is 2×2 shifted for structures and 3×3 for energies, which are extrapolated from a Gaussian smearing of 0.2 eV. Each energy had a search for lower electronic states. rev-vdW-DF2's also tested for a magnet, and the other methods have spin only where it found one. Free molecules and solids were relaxed in rev-vdW-DF2 too, in cells and meshes of their own, and each method has one cutoff for them and the slab. Atoms count as bonded within 1.22 times the sum of their covalent radii plus 0.1 Å, and hollows of different stacking aren't told apart. Wavenumbers are with the slab held still, so by the reduced mass the stretch of a bond to one of its atoms is too low, by up to about half where that atom is much the lighter.", "search": "The learned potential PET-MAD relaxed 112 starts, which were made by docking it at random sites. It then tried 96 changes to the lowest. Another learned potential relaxed 144 more starts. DFT relaxed 5 of the proposed structures.", "known_errors": ["Against 9 binding energies of H, O and small molecules on Ru, Rh and Ir, derived from measurements, the mean absolute error was 0.33 eV (29% of the mean size) in rev-vdW-DF2, 0.49 (43%) in r²SCAN+rVV10, 0.33 (29%) in optB88-vdW and 0.29 (25%) in RPBE. In rev-vdW-DF2, all of them were too strong. RPBE's error is mostly that of NH₃ and two alkanes, which it binds too weakly or not at all. In rev-vdW-DF2, 7 differences between them of over 0.2 eV (0.61 on average) were 25% off, and 100% had the right sign. So rev-vdW-DF2 missed our pass mark (0.2 eV and 25%, with differences under 50% off and 85% right in sign). Trends between faces are barely tested. No measured case had a halogen, a precursor or a large ligand, or was on Mo or a compound.", "In all 26 whole reactions that were checked against tabulated enthalpies (of metal halides, carbonyls and RuO₄), all four methods put the way from the gaseous precursor to the film too far uphill, by a mean 1.6 to 1.9 eV a molecule (47% to 57% of the mean size). Their spread doesn't show this error, and how it's shared among the steps is unknown.", "A random 75 early fragments were searched again, about three times as hard and from another seed. In rev-vdW-DF2 that found a state over 0.1 eV lower (3% of a mean formation energy) in 6 of them, by at most 0.8 eV. The larger ones among them had had about 50 to 65 starts on PET-MAD, where later ones have 112."], "first_starts_that_became_something_else_on_PET-MAD": {"Ti(CH3C(CH2)CH3)Cl2* + Cl*": 16, "TiCl3* + CH3C(CH2)CH3*": 2, "Ti(CH3C(CH)CH3)Cl3* + H*": 1}, "formation_energy_eV": {"reaction": "Ti(solid) + 4 CH4(g) + 3 HCl(g) → Ti(CH3C(CH2)CH3)Cl3* + 5.5 H2(g)", "rev-vdW-DF2": -2.7, "r²SCAN+rVV10": -2.67, "optB88-vdW": -3.0, "RPBE": -0.33, "range": "2.67 eV, 123% of their mean size (0.33 eV without RPBE)", "signs": "agree"}, "in_rev-vdW-DF2": {"bonded": "Ti to 4 Al and 1 Ti; C to 1 Al (×2); Cl to 1 Al (×3)", "bonds_to_the_slab_Å": {"Ti1–Al(s)": [2.72, 2.92, 2.94, 3.01], "Ti1–Ti(s)": [2.74], "C2–Al(s)": [2.12], "C5–Al(s)": [2.11], "Cl14–Al(s)": [2.35], "Cl15–Al(s)": [2.33], "Cl16–Al(s)": [2.36]}, "own_bonds_Å": {"Ti1–C2": 2.44, "C2–C5": 1.55, "C5–C6": 1.53, "C5–C10": 1.53, "Ti1–Cl14": 2.44, "Ti1–Cl15": 2.52, "Ti1–Cl16": 2.43}, "bader_charge_e": -2.37, "bader_charges_e": {"Ti1": 1.19, "C2": -0.68, "C5": -0.51, "C6": 0.01, "C10": 0.01, "Cl14": -0.76, "Cl15": -0.78, "Cl16": -0.76}, "work_function_eV": {"clean": 4.29, "with_it": 4.53}, "d_band_centre_of_the_bonded_atoms_when_clean_eV": 1.13, "largest_move_of_a_slab_atom_Å": 0.16, "poses_and_their_eV_above_it_on_the_structures_mesh": [["Ti to 4 Al and 1 Ti; C to 1 Al (×2); Cl to 1 Al (×3)", 0.0], ["Ti to 4 Al and 1 Ti; C to 1 Al (×2); Cl to 1 Al (×3)", 0.14], ["Ti to 4 Al and 1 Ti; C to 1 Al; Cl to 1 Al (×3)", 0.23]], "structure_Å": "Ti1 0.00 0.00 1.53; C2 -1.70 1.64 2.13; H3 -0.98 1.37 2.94; H4 -2.64 1.16 2.46; C5 -1.89 3.18 2.10; C6 -0.74 3.91 2.79; H7 -0.93 5.00 2.83; H8 0.23 3.77 2.29; H9 -0.63 3.56 3.84; C10 -3.21 3.54 2.79; H11 -3.41 4.63 2.75; H12 -3.17 3.25 3.85; H13 -4.07 3.03 2.33; Cl14 -1.70 -1.50 2.42; Cl15 1.60 -1.73 2.41; Cl16 1.72 1.49 2.38; Ti(s) 0.13 -0.18 -1.20; Al(s) 2.15 -1.60 0.16; Al(s) -1.99 -1.60 0.09; Al(s) 2.21 1.24 0.08; Al(s) -1.97 1.19 0.08; Al(s) -1.96 4.01 0.16"}, "doubts": ["Some of these results are doubtful; see the notes after them."], "notes_on_the_results": {"doubts": ["In DFT 1 of its 5 starts didn't stay whole, and the lowest of those became TiCl3* + CH3C(CH2)CH3*, so this minimum may be a high and short-lived one, whose energy is no guide to how strongly the face binds it."]}, "run_times": ["a search for a fragment's poses with the learned potential PET-MAD (100 atoms): 960 s on 16 vCPUs (AMD EPYC).", "relaxations with a learned potential, and not DFT (100 atoms): 36 s on one shared H100.", "rev-vdW-DF2 relaxation of a slab, 6 runs (84 to 100 atoms): 24 to 653 s each on 16 vCPUs (AMD EPYC, Intel Xeon).", "rev-vdW-DF2 single point on a slab, with a search for lower electronic states, 3 runs (84 to 100 atoms): 22 to 689 s each on 16 vCPUs (AMD EPYC, Intel Xeon).", "r²SCAN+rVV10 single point on a slab, with a search for lower electronic states, 2 runs (84 to 100 atoms): 122 to 253 s each on 16 vCPUs (AMD EPYC).", "optB88-vdW single point on a slab, with a search for lower electronic states, 2 runs (84 to 100 atoms): 37 to 51 s each on 16 vCPUs (AMD EPYC).", "RPBE single point on a slab, with a search for lower electronic states, 2 runs (84 to 100 atoms): 27 to 104 s each on 16 vCPUs (AMD EPYC, Intel Xeon).", "rev-vdW-DF2 force constants of an adsorbate by finite differences in the DFT code, 3 runs (100 atoms): 633 to 1,850 s each on 16 vCPUs (AMD EPYC, Intel Xeon)."]}